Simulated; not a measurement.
{"formula": "La2ZnRuO6", "space_group": "R-3", "property": "dielectric response", "method": {"name": "r²SCAN finite displacements for the vibrations and the Born charges, by forces and Berry phases, and HSE06 perturbation theory for the electronic permittivity, at 0 K, in its magnetic order", "program": "dft", "known_error": "In our tests of this method on magnetic insulators in which HSE06 gave a value, most of them with a U, the electronic permittivity was typically 5% from the measured one (12 crystals, whose mean errors reached 10%), and the static one typically 7% (15, many measured at room temperature, whose mean errors reached 21%), but no tested crystal had a moment on a 4d or 5d metal."}, "notes": ["Perturbation theory here doesn't take r²SCAN with spin, so the electronic permittivity is HSE06's, on the same structure.", "The indices and the reflectance, at normal incidence, hold well below the gap and above the vibrations, and the polarisability is by Clausius and Mossotti's relation. A single permittivity is a mean over directions, and the single index and the reflectance follow from the mean electronic permittivity. The principal indices are listed lowest first, and the birefringence is their spread.", "Tensors have x along a and y in the plane of a and b, and a Born tensor is that of the atom at its site's listed position, with a row for each direction of the field.", "The listed frequencies are harmonic, at Γ and transverse, with each degenerate set given once. Stability away from Γ wasn't calculated.", "The remaining notes are on the crystal's structure and ground state.", "r²SCAN can choose the wrong magnetic order, or give one to a crystal that really has none."], "caution": "Some of these results are doubtful; see the notes after them.", "structure": {"cell": {"a": 5.707, "c": 13.172}, "sites": [["La", "6c", 0, 0, 0.2519], ["Zn", "3a", 0, 0, 0], ["Ru", "3b", 0, 0, 0.5], ["O", "18f", 0.0057, 0.4224, 0.2482]], "relaxed_in": "r²SCAN", "starting_structure": "a calculated one from the Alexandria database"}, "values": {"static_permittivity": 30.0, "electronic_permittivity": 5.32, "ionic_permittivity": 24.7, "refractive_index": 2.31, "principal_refractive_indices": [2.271, 2.325, 2.325], "birefringence": 0.054, "reflectance_below_the_gap": 0.156, "electronic_polarisability_Å3_per_formula_unit": 17.5, "static_permittivity_tensor": [[22.6, 0, 0], [0, 22.6, 0], [0, 0, 44.7]], "electronic_permittivity_tensor": [[5.41, 0, 0], [0, 5.41, 0], [0, 0, 5.16]], "born_charges_e": [{"site": "La", "mean": 4.38, "tensor": [[4.51, 0.33, 0], [-0.33, 4.51, 0], [0, 0, 4.13]]}, {"site": "Zn", "mean": 2.92, "tensor": [[2.98, -0.3, 0], [0.3, 2.98, 0], [0, 0, 2.8]]}, {"site": "Ru", "mean": 3.97, "tensor": [[4.48, 0.02, 0], [-0.02, 4.48, 0], [0, 0, 2.94]]}, {"site": "O", "mean": -2.61, "tensor": [[-2.48, -0.42, 0.44], [-0.29, -3.02, 0.58], [0.49, 0.86, -2.33]]}], "infrared_active_frequencies_cm-1": [100, 139, 199, 205, 264, 280, 369, 422, 521, 565], "permittivity_that_each_adds": [10.7, 3.74, 1.43, 2.12, 1.56, 0.3, 3.31, 0.04, 0.67, 0.76], "other_optical_frequencies_cm-1": [69, 104, 173, 310, 326, 398, 432, 688], "highest_polar_longitudinal_frequency_cm-1": 685}, "ground_state": {"method": "r²SCAN", "program": "dft", "energy_above_hull_meV_per_atom": 11, "magnetic_order": "ferromagnetic"}, "notes_on_the_results": {"notes": ["Of the 24.7 that the ions add to the mean permittivity, 10.7 comes from the vibration at 100 cm⁻¹ (kinetic energy 46% La, 32% O and 20% Ru), 3.74 from that at 139 cm⁻¹ (38% La, 28% O, 21% Ru and 13% Zn) and 3.31 from that at 369 cm⁻¹ (64% O and 34% Ru). The polar vibrations' mean frequency, weighted by what each adds and taken over inverse squares, is 132 cm⁻¹.", "The lowest optical vibration's kinetic energy is 69% O and 31% La, and the highest one's 100% O.", "Where the gap without exact exchange is narrow or closed, as it is here, HSE06's electronic permittivity can be far off.", "The structure's symmetry forbids piezoelectricity.", "For comparison, the crystal was relaxed again and calculated wholly in PBEsol, with a U of 3.5 eV on Ru. Its volume there is 1.5% smaller. Its gap on the k-mesh is then 1.25 eV. That gives a mean electronic permittivity of 6.52 and a static one of 33.8, with the lowest vibration at 44 cm⁻¹. That relaxation, and any run in PBEsol with phonons or Berry phases, count in this record's times, but not in its values.", "The remaining notes are on the crystal's structure and ground state.", "Without a U, the gap in r²SCAN of a compound with moments on an open d shell can be several times too narrow.", "The ground state leaves out spin–orbit coupling, which is strong on Ru, and can change or remove the moments, and with them the order and any gap."]}, "run_times": {"this_property": ["r²SCAN finite-difference Γ-point phonons with their ground state (10 atoms, 7×7×7 k-mesh, spin-polarised): 2.2 min on 16 vCPUs (AMD EPYC).", "r²SCAN single point with Berry-phase polarisation, 11 runs (10 atoms, 7×7×7 k-mesh, spin-polarised): 6 to 44 s each on 16 vCPUs, summing to 5.3 min.", "HSE06 single point (10 atoms, 4×4×4 k-mesh, spin-polarised): 22 s on 16 vCPUs (Intel Xeon).", "HSE06 DFPT permittivity and Born charges with their ground state (10 atoms, 4×4×4 k-mesh, further k-points of its own for the field's response, spin-polarised): 3.5 min on 16 vCPUs (AMD EPYC).", "PBEsol+U single point, 5 runs (10 atoms, spin-polarised): from 8 s (80 k-points) to 25 s (7×7×7 k-mesh) on 4 vCPUs (Intel Xeon), summing to 64 s.", "PBEsol+U search for the lowest filling of the orbitals, 2 runs (10 atoms, 3×3×3 k-mesh, spin-polarised, light settings): 7 to 26 s each on 4 vCPUs (Intel Xeon).", "PBEsol+U relaxation (10 atoms, 80 k-points, spin-polarised, 5 steps): 19 s on 4 vCPUs (Intel Xeon).", "PBEsol+U single point with band energies (10 atoms, 7×7×7 k-mesh, bands at 93 k-points, spin-polarised): 5 s on 16 vCPUs (AMD EPYC).", "PBEsol+U single point with band energies, 2 runs (10 atoms, 7×7×7 k-mesh, spin-polarised): 20 s (bands at 30 k-points) and 31 s (bands at 52 k-points) on 4 vCPUs (Intel Xeon).", "PBEsol+U DFPT Γ-point phonons, permittivity and Born charges with their ground state (10 atoms, 6×6×6 k-mesh, further k-points of its own for the field's response, spin-polarised): 50 s on 16 vCPUs (AMD EPYC).", "Together these used 3.5 vCPU-hours."]}}